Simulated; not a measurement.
{"formula": "Ta6Mn7", "space_group": "R-3m", "property": "orbital make-up of the electronic states", "method": {"name": "r²SCAN, with Löwdin's projections of the states", "program": "our DFT code", "known_error": "In our tests on 61 crystals, our DFT code and VASP agreed within 0.05 eV on a centre and 1 point on a share nine times in ten, but another choice of orbitals often changes a share by 10 to 60% of itself, and typically moves a centre by 0.1 eV, or by 0.3 for an early metal's d and 0.7 for a metal's p."}, "notes": ["Our DFT code projects the states on free atoms' orbitals, made orthogonal by Löwdin's method, and our own script averages over energy, so counts and shares are approximate.", "A shell's centre is the mean energy of the middle 80% of its filled states, over all its element's atoms, and its marks are the means around their 10% and 90% points. Its count includes its share of the bonds, so a formally empty shell has one too.", "Energies are from the Fermi level, and states are counted down to −12 eV, or −17 for Ta 5d. A shell may have gaps between its marks, so its centre is a mean and needn't be a level. Weight in a distant band can pull a mark far out, and the centre too.", "Densities of states are of both spins, and are converged to about 5%, except beside narrow peaks and in dips. Those at the Fermi level are averaged over about 0.1 eV, so beside a steep edge they take in its tail.", "The rest of the states lies in shells that aren't named, such as most elements' outer s, or in no orbital, as between the atoms. Most metals' empty p shells aren't projected on, so their neighbours' counts and shares take in part of that weight.", "These states are calculated without spin–orbit coupling, which would split Ta 5d.", "The remaining notes are on the crystal's structure and ground state.", "r²SCAN can give a metal moments that are too large, or that the real one lacks, and can choose the wrong order."], "caution": "The crystal's structure or ground state is in some doubt; see the notes after the results.", "values": {"filled_shells": {"Ta 5d": {"electrons_per_atom": 4.1, "centre_eV": -2.14, "lower_mark_eV": -4.4, "upper_mark_eV": -0.5}, "Mn 3d": {"electrons_per_atom": 5.7, "centre_eV": -2.51, "lower_mark_eV": -4.2, "upper_mark_eV": -0.7}}, "states_at_the_fermi_level_per_eV_per_atom": 0.83, "mean_states_per_eV_per_atom_in_ranges_from_the_fermi_level": {"−1.5 to 0 eV": 1.16, "−0.3 to 0 eV": 0.88, "0 to 0.3 eV": 0.82, "0 to 1.5 eV": 0.92}, "shares_at_the_fermi_level_percent": {"Mn 3d": 46, "Ta 5d": 42, "the rest": 12}, "states_at_the_fermi_level_per_eV_per_atom_of_its_element": {"Ta 5d": 0.76, "Mn 3d": 0.7}}, "structure": {"cell": {"a": 4.975, "c": 27.131}, "sites": [["Ta", "6c", 0, 0, 0.1632], ["Ta", "6c", 0, 0, 0.3518], ["Ta", "6c", 0, 0, 0.4525], ["Mn", "3a", 0, 0, 0], ["Mn", "18h", 0.1636, 0.8364, 0.7411]], "relaxed_in": "r²SCAN", "starting_structure": "a calculated one from the Alexandria database"}, "ground_state": {"method": "r²SCAN", "program": "our DFT code", "energy_above_hull_meV_per_atom": 36, "magnetic_order": "antiferromagnetic"}, "notes_on_the_results": {"notes": ["Within 1.5 eV of the Fermi level the density of states, per eV and atom and averaged over about 0.1 eV, is highest (1.62) at −1.35 eV. Within 1.5 eV of the Fermi level it is lowest (0.72) at +0.50 eV.", "The remaining notes are on the crystal's structure and ground state.", "In its magnetic order, a distortion strains the crystal by up to 0.9% and shifts atoms by up to 0.06 Å, which is averaged out in the structure that is given."]}, "run_times": {"this_property": ["Our DFT code, r²SCAN single point with density of states (26 atoms, 320 k-points, 1,568-point k-mesh for the density of states, spin-polarised): 7.2 min on 16 vCPUs (AMD EPYC)."]}}